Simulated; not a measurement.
{"formula": "BaPt2SnSb", "space_group": "P2_1/m", "property": "orbital make-up of the electronic states", "method": {"name": "r²SCAN, with Löwdin's projections of the states", "program": "our DFT code", "known_error": "In our tests on 61 crystals, our DFT code and VASP agreed within 0.05 eV on a centre and 1 point on a share nine times in ten, but another choice of orbitals often changes a share by 10 to 60% of itself, and typically moves a centre by 0.1 eV, or by 0.3 for an early metal's d and 0.7 for a metal's p."}, "notes": ["Our DFT code projects the states on free atoms' orbitals, made orthogonal by Löwdin's method, and our own script averages over energy, so counts and shares are approximate.", "A shell's centre is the mean energy of the middle 80% of its filled states, over all its element's atoms, and its marks are the means around their 10% and 90% points. Its count includes its share of the bonds, so a formally empty shell has one too.", "Energies are from the Fermi level, and states are counted down to −12 eV, or −17 for Ba 5p, Sn 5s, Sn 5p, Sb 5s and Sb 5p. A shell may have gaps between its marks, so its centre is a mean and needn't be a level. Weight in a distant band can pull a mark far out, and the centre too.", "Densities of states are of both spins, and are converged to about 5%, except beside narrow peaks and in dips. Those at the Fermi level are averaged over about 0.1 eV, so beside a steep edge they take in its tail.", "The rest of the states lies in shells that aren't named, such as most elements' outer s, or in no orbital, as between the atoms. Most metals' empty p shells aren't projected on, so their neighbours' counts and shares take in part of that weight.", "The empty d shell of Ba is projected on for the shares, and not for the counts.", "The d shell of Ba is wide enough to take in part of the neighbours' states, so its weight at the Fermi level can be too high.", "These states are calculated without spin–orbit coupling, which would split Ba 5p, Pt 5d, Sb 5p and Sn 5p."], "caution": "The crystal's structure or ground state is in some doubt; see the notes after the results.", "values": {"filled_shells": {"Ba 5p": {"electrons_per_atom": 6.0, "centre_eV": -13.63, "lower_mark_eV": -13.8, "upper_mark_eV": -12.6}, "Pt 5d": {"electrons_per_atom": 9.2, "centre_eV": -3.41, "lower_mark_eV": -5.0, "upper_mark_eV": -1.9}, "Sn 5s": {"electrons_per_atom": 1.6, "centre_eV": -7.71, "lower_mark_eV": -9.2, "upper_mark_eV": -2.2}, "Sn 5p": {"electrons_per_atom": 2.9, "centre_eV": -3.24, "lower_mark_eV": -5.9, "upper_mark_eV": -0.6}, "Sb 5s": {"electrons_per_atom": 1.7, "centre_eV": -9.72, "lower_mark_eV": -11.8, "upper_mark_eV": -3.2}, "Sb 5p": {"electrons_per_atom": 3.6, "centre_eV": -3.67, "lower_mark_eV": -7.0, "upper_mark_eV": -0.8}}, "states_at_the_fermi_level_per_eV_per_atom": 0.42, "mean_states_per_eV_per_atom_in_ranges_from_the_fermi_level": {"−1.5 to 0 eV": 0.46, "−0.3 to 0 eV": 0.33, "0 to 0.3 eV": 0.51, "0 to 1.5 eV": 0.42}, "shares_at_the_fermi_level_percent": {"Sn 5p": 27, "Pt 5d": 25, "Ba 5d": 17, "Sb 5p": 15, "Sb 5s": 3, "Sn 5s": 3, "the rest": 10}, "states_at_the_fermi_level_per_eV_per_atom_of_its_element": {"Ba 5d": 0.37, "Pt 5d": 0.26, "Sn 5s": 0.053, "Sn 5p": 0.58, "Sb 5s": 0.056, "Sb 5p": 0.31}}, "structure": {"cell": {"a": 4.937, "b": 4.807, "c": 10.29, "beta": 92.5}, "sites": [["Ba", "2e", 0.2384, 0.25, 0.2496], ["Pt", "2e", 0.2636, 0.25, 0.6194], ["Pt", "2e", 0.8156, 0.25, 0.0034], ["Sn", "2e", 0.3017, 0.25, 0.8894], ["Sb", "2e", 0.7535, 0.25, 0.5019]], "relaxed_in": "r²SCAN", "starting_structure": "a calculated one from the Open Quantum Materials Database"}, "ground_state": {"method": "r²SCAN", "program": "our DFT code", "energy_above_hull_meV_per_atom": 18, "magnetic_order": "none"}, "notes_on_the_results": {"notes": ["Within 1.5 eV of the Fermi level the density of states, per eV and atom and averaged over about 0.1 eV, is highest (0.67) at the lower end of that range. Within 1.5 eV of the Fermi level it is lowest (0.27) at +1.25 eV.", "The remaining notes are on the crystal's structure and ground state.", "Another structure of this formula, one from OQMD in space group P2_1/m too but with its atoms arranged differently, lies 15 meV per atom below the crystal."]}, "run_times": {"this_property": ["Our DFT code, r²SCAN single point with density of states, 2 runs (10 atoms, 224 k-points, 1,274-point k-mesh for the density of states): 46 to 54 s each on 16 vCPUs (AMD EPYC).", "Of these, the runs added for the analysis of the shells (methods run: r²SCAN) used 14 vCPU-minutes.", "Of these, the runs added for the analysis of the Fermi level (methods run: r²SCAN) used 12 vCPU-minutes.", "A calculation may also rest on runs that weren't added for it."]}}